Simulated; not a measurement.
{"what": "Modifying a surface, as before an etch: H replaced by I, on Si(100)-(2×1), with one H on each dimer atom", "coverage": "4 exchanges in the cell, which is 3.4 per nm², or 1/2 for each (1×1) cell of the unreconstructed face", "series": "The coverage changes, through 1, 2, 4, 6 and 8 in the cell.", "method": "Plane-wave PAW DFT in our DFT code, with a smooth cutoff centred on 570 eV, a Γ-centred 3×3 mesh, a dipole correction, and Gaussian smearing of 0.02 eV, extrapolated to zero. Slabs and gases were relaxed in r²SCAN+rVV10. RPBE, rev-vdW-DF2 and HSE06 are single points on the r²SCAN+rVV10 structures and lattice, and of those only rev-vdW-DF2 has dispersion. The cell keeps the untreated lattice, so a modified layer can be strained. Energies have no zero-point, thermal or spin–orbit terms, and none is a barrier. Each slab's energy had a search for lower electronic states, spin-polarised ones included (a lighter one in HSE06). Each gas is the lowest of a few shapes, in each functional's own lowest spin, which needn't be the measured ground state.", "starting_surface": "H₂₄Si₅₆, over 118.2 Å². The slab was cut from the bulk crystal, with 7 atomic layers and an H-capped back. The lowest 2 layers and their H are held. This is the flat monohydride, whereas a wafer that was last cleaned in HF is rougher and richer in H.", "search": "Basin hopping with short anneals, on the learned potentials PET-MAD-XS and PET-MAD-S (1.6), which have no spin, tried 5,978 structures, with the added atoms on the surface, in its bonds and beneath it. The lowest structures on like materials and with other added elements were also tried here, first on a learned potential. The surface's own atoms could move, but none was added or lost beyond the exchange, which fixes only the net composition. A structure didn't count if a molecule had come off (but for a hydride that hydrogen bonds hold), if two like added atoms had bonded, if one lay among the held atoms, or if it stood over 6 Å above the starting top. DFT calculated 12 of them and relaxed 7, with PET-MAD-S choosing the optimiser's steps. The lowest in this cell needn't be the real surface's form, nor one that it can reach.", "known_errors": "This kind's check against measurements passed for structures, and missed for energies and levels. In r²SCAN+rVV10, 25 bond lengths of adatoms on metals, Si and Ge were off by a mean 1.3% (0.03 Å), and the commonest site was right in all 30 layers, though for I on Ni(100) the lowest structure was a rebuilt one, and not the measured overlayer. It overbound H, O, Cl and I on metals by a mean 12% of the bond to the free atom (0.41 eV in 14 cases, against a mark of 8%), and by 28% in the four with a halogen. On those 14, rev-vdW-DF2 erred by 12% and RPBE by 5%. They take the lowest calculated coverage, which can be below the measured one. In r²SCAN+rVV10, eight changes of a work function, ionisation energy or electron affinity were off by a mean 38% (0.51 eV, against a mark of 25%), and 11 of 12 measured signs were right. The largest error was 87% (2.6 eV), for O on diamond, where the search found a rebuilt layer that the real surface needn't have. No binding energy was checked on a semiconductor. Against nine measured enthalpies of reactions among main-group gases, the bare electronic energies were off by a mean 2% (0.16 eV) in r²SCAN+rVV10, 8% in RPBE, 5% in rev-vdW-DF2 and 2% in HSE06. Against four of tungsten's fluorides, which also lack spin–orbit coupling, r²SCAN+rVV10 overbound by a mean 7% (0.9 eV). Removal energies haven't been checked against measurements, and aren't etch rates. They can jump by several eV between coverages, with how well the hole heals. Of about 1,600 whose remaining atoms another calculation also reached, a fifth were over 10% lower with the rest in its lowest known form. RPBE's removal energies can be far below the others'. In one test each on Si, TiN and HfO₂, relaxing the slabs in RPBE at its own volume raised them by 1, 5 and 19% (up to 0.65 eV), which closed under a fifth of that difference. A second search, twice as hard and from another seed, ended over 0.05 eV a cell above or below the first in 3 of 78 plain overlayers, and in 33 of 76 rebuilt layers. Those 33 differed by a median 3% of the mean reaction energy (0.04 eV), and four by over 10%. On the same structures and one k-point, VASP differed from our DFT code by a mean 0.7% in both 173 reaction energies (0.01 eV) and 100 removal energies (0.03 eV).", "lowest_structure_in_r²SCAN+rVV10": "The added atoms lie on the surface, and break none of its back bonds.", "reaction_energies_eV (negative is downhill)": [{"reaction": "H(surface) + HI(g) → I(surface) + H₂(g)", "mean_from_the_starting_surface": {"r²SCAN+rVV10": -0.97, "RPBE": -0.66, "rev-vdW-DF2": -0.96, "HSE06": -0.71}, "methods_on_its_sign": "they agree", "mean_from_2_to_4_in_the_cell": {"r²SCAN+rVV10": -0.97, "RPBE": -0.64, "rev-vdW-DF2": -0.97, "HSE06": -0.7}}, {"reaction": "H(surface) + 1/2 I₂(g) → I(surface) + 1/2 H₂(g)", "mean_from_the_starting_surface": {"r²SCAN+rVV10": -1.01, "RPBE": -0.7, "rev-vdW-DF2": -0.97, "HSE06": -0.79}, "methods_on_its_sign": "they agree"}], "taking_off_an_atom": {"about": "The energy to take one atom of the surface into the gas, alone or with ligands from within 5 Å. PET-MAD-S ranked up to 12 unlike atoms that have enough within that reach, mostly with only their own and the nearest others, and DFT relaxed what the easiest of those left behind. That had no further search, so each value is an upper bound on its reaction's energy in this cell. A lone atom was taken from a modified site. Bonds and moves are net changes, since a like atom can drop into the hole. Only these products were tried.", "from_this_surface": [{"leaves_as": "SiI(g)", "its_unpaired_electrons_in_r²SCAN+rVV10": 1, "energy_eV": {"r²SCAN+rVV10": 6.44, "RPBE": 5.25, "rev-vdW-DF2": 6.01, "HSE06": 6.19}, "methods_on_the_sign": "they agree", "bonds_cut": {"Si–Si": 3}, "its_ligands": "It had 1 of its 1 ligand already.", "atoms_tried": 3, "largest_move_of_the_rest_Å": 0.87}, {"leaves_as": "SiI₂(g)", "its_unpaired_electrons_in_r²SCAN+rVV10": 0, "energy_eV": {"r²SCAN+rVV10": 6.37, "RPBE": 4.77, "rev-vdW-DF2": 5.68, "HSE06": 5.84}, "methods_on_the_sign": "they agree", "bonds_cut": {"Si–Si": 3, "Si–H": 1, "Si–I": 2}, "net_bonds_gained_by_the_rest": {"Si–H": 1}, "its_ligands": "It had none of its 2 ligands, and took 2 from other atoms.", "atoms_tried": 1, "largest_move_of_the_rest_Å": 1.92}, {"leaves_as": "SiI₄(g)", "its_unpaired_electrons_in_r²SCAN+rVV10": 0, "energy_eV": {"r²SCAN+rVV10": 7.61, "RPBE": 5.94, "rev-vdW-DF2": 7.24, "HSE06": 7.02}, "methods_on_the_sign": "they agree", "bonds_cut": {"Si–Si": 3, "Si–H": 1, "Si–I": 4}, "net_bonds_gained_by_the_rest": {"Si–H": 1}, "its_ligands": "It had none of its 4 ligands, and took 4 from other atoms.", "atoms_tried": 1, "largest_move_of_the_rest_Å": 1.94, "with_the_rest_in_its_lowest_known_form": {"about": "Another calculation reached a lower structure of the remaining atoms, from another starting surface on the same held atoms. Getting there from this one may take several hops, which weren't calculated.", "energy_eV": {"r²SCAN+rVV10": 7.09, "RPBE": 5.19, "rev-vdW-DF2": 6.5, "HSE06": 6.48}}}], "from_the_starting_surface": [{"leaves_as": "SiH(g)", "its_unpaired_electrons_in_r²SCAN+rVV10": 1, "energy_eV": {"r²SCAN+rVV10": 6.92, "RPBE": 6.04, "rev-vdW-DF2": 6.48, "HSE06": 6.86}, "methods_on_the_sign": "they agree", "bonds_cut": {"Si–Si": 3}, "its_ligands": "It had 1 of its 1 ligand already.", "atoms_tried": 3, "largest_move_of_the_rest_Å": 1.04, "with_the_rest_in_its_lowest_known_form": {"about": "Another calculation reached a lower structure of the remaining atoms, by taking SiI off the surface with H replaced by I (1 in the cell). Getting there from this one may take several hops, which weren't calculated.", "energy_eV": {"r²SCAN+rVV10": 6.76, "RPBE": 5.9, "rev-vdW-DF2": 6.31, "HSE06": 6.73}}}]}, "the_modified_layer": {"about": "All in r²SCAN+rVV10, as means over each group. For the surface's own atoms, two numbers are the values before and after the modification. Bonds are judged by distance. A back bond joins two of the starting surface's atoms, other than H and terminal groups, and counts as broken once it's 25% longer or another atom has gone into it. ICOHP (more negative for a stronger covalent bond, and not a bond energy) and the bond order ICOBI come from our DFT code's own, still provisional projection, and compare only between bonds of the same elements. Bader's charges are left out where their basins are in doubt. Löwdin's depend on the projection, and show only trends.", "added_atoms": [{"atoms": "4 I, bonded to 1 Si", "height_over_those_Å": 2.27, "Bader_charge_e": -0.54, "Löwdin_charge_e": -0.09, "I–Si": {"length_Å": 2.471, "ICOHP_eV": -5.39, "ICOBI": 0.94}}], "lowest_and_highest_added_atom_over_the_starting_top_Å": [0.83, 0.84], "mean_distance_to_the_nearest_like_added_atom_Å": {"I": 5.06}, "the_surface's_atoms": [{"atoms": "4 Si, bonded to 1 I of the added atoms", "rise_Å": -0.03, "Bader_charge_e": [0.68, 0.39], "change_of_Löwdin_charge_e": 0.03, "back_bonds_an_atom": {"before": 3.0, "kept": 3.0}, "kept_back_bonds": {"to": "Si", "length_Å": [2.373, 2.373], "ICOHP_eV": [-5.35, -5.31], "ICOBI": [0.934, 0.903]}}], "broken_back_bonds_in_the_cell": 0}, "levels_eV": {"about": "The edges are the highest filled and lowest empty levels on the mesh, from the vacuum over the top face. The whole slab's are often states of its untreated back, so the upper half's take only levels with a third or more of their weight above about the starting slab's middle, and can jump by 1 eV or more as a level crosses that share. They are a thin slab's, which may be surface states, and aren't the bulk's ionisation energy or electron affinity.", "edges": {"r²SCAN+rVV10": {"before": {"whole_slab": [-5.22, -3.77], "upper_half": [-5.22, -3.77]}, "after": {"whole_slab": [-5.73, -4.32], "upper_half": [-5.73, -4.32]}}, "HSE06": {"before": {"whole_slab": [-5.46, -3.59], "upper_half": [-5.46, -3.59]}, "after": {"whole_slab": [-6.01, -4.18], "upper_half": [-6.01, -4.18]}}}, "rise_of_the_vacuum_level_over_the_held_atoms'_potential": {"r²SCAN+rVV10": 0.52, "RPBE": 0.47, "rev-vdW-DF2": 0.47, "HSE06": 0.57}}, "other_structures": {"others_that_r²SCAN+rVV10_relaxed_to_within_0.01_to_0.2_eV_a_cell": 3, "some_with_other_sites_or_bonds (which needn't be the next lowest)": [{"r²SCAN+rVV10_energy_above_this_one_eV_a_cell": 0.5, "added_atoms": "4 I bonded to 1 Si. Broken bonds of the surface's own: 2. New ones: 2."}]}, "structure": {"about": "Relaxed in r²SCAN+rVV10, in Cartesian Å, and without its 52 deepest atoms.", "cell": [[10.872, 0.0, 0.0], [0.0, 10.872, 0.0], [0.0, 0.0, 30.0]], "added": ["I 8.33 5.25 13.18", "I 2.54 5.64 13.18", "I 7.96 0.19 13.18", "I 2.91 10.67 13.17"], "others": ["H 0.14 2.57 12.37", "H 10.73 8.30 12.36", "H 5.29 2.86 12.36", "H 5.58 8.01 12.36", "Si 0.51 2.21 10.97", "Si 10.37 8.66 10.97", "Si 4.93 3.22 10.97", "Si 5.94 7.65 10.96", "Si 3.23 4.93 10.91", "Si 8.66 10.36 10.91", "Si 7.64 5.95 10.91", "Si 2.21 0.51 10.91", "Si 1.42 3.99 9.72", "Si 9.60 1.29 9.72", "Si 9.45 6.88 9.72", "Si 6.71 4.14 9.72", "Si 6.86 9.43 9.72", "Si 4.01 1.44 9.72", "Si 1.27 9.58 9.72", "Si 4.16 6.73 9.72", "Si 0.00 5.44 8.48", "Si 8.15 2.72 8.48", "Si 5.44 0.00 8.48", "Si 2.72 8.15 8.48"]}, "run_times": ["r²SCAN+rVV10 relaxation of the starting surface in our DFT code, with other functionals' single points (80 atoms): 309 s on 16 vCPUs (AMD EPYC).", "r²SCAN+rVV10 relaxations of a gas in our DFT code, with other functionals' single points, 7 runs (2 to 5 atoms): 29 to 686 s each on 8 vCPUs (AMD EPYC).", "relaxations with the treatment undone, on the learned potential PET-MAD-S (1.6): 124 s on 16 vCPUs (Intel Xeon 6975P-C).", "r²SCAN+rVV10 relaxations of the surfaces that products leave behind, in our DFT code, with other functionals' single points, 3 runs (77 to 78 atoms): 731 to 8,797 s each on 16 vCPUs (AMD EPYC, AMD EPYC 9755).", "HSE06 single points in our DFT code, from r²SCAN+rVV10's states (80 atoms): 49 s on one H200.", "a look for atoms to remove, on the learned potential PET-MAD-S (1.6): 27 s on 16 vCPUs (AMD EPYC).", "basin hopping on the learned potentials PET-MAD-XS and PET-MAD-S (1.6), 2 runs (80 atoms): 885 to 969 s each on 16 vCPUs (AMD EPYC).", "r²SCAN+rVV10 relaxations of a coverage's candidates in our DFT code, with other functionals' single points (80 atoms): 1,896 s on 16 vCPUs (Intel Xeon).", "relaxations with a learned potential, and not DFT, 2 runs (80 atoms): 1 s each on one shared H100.", "HSE06 single points in our DFT code, from r²SCAN+rVV10's states (78 atoms): 1,601 s on 32 vCPUs (AMD EPYC)."]}